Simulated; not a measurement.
{"formula": "Y3Mg2Rh3Zn", "space_group": "Amm2", "property": "plasma frequency and Fermi velocity", "method": {"name": "r²SCAN", "program": "The DFT code and BoltzTraP2 26.3.1", "known_error": "In our tests on 28 metals, its plasma frequencies missed the measured ones by 13% in the median and were mostly too high, most of all in the magnets Fe and FeSn, at 1.7 and 2.6 times the measured."}, "notes": ["BoltzTraP2 interpolated the bands from 198 irreducible k-points. The sums over the Fermi surface are at 300 K, without spin–orbit coupling. The plasma frequency is Drude's, unscreened. All electrons are taken to have one mean free path λ, which isn't calculated. Correlations that make electrons heavier are left out."], "values": {"plasma_frequency_eV": 3.46, "rms_fermi_velocity_1e5_m_per_s": 4.35, "resistivity_times_mean_free_path_1e-16_ohm_m2": 19.6, "lowest_plasma_frequency_eV": 3.28, "highest_plasma_frequency_eV": 3.58, "resistivity_times_mean_free_path_along_best_axis_1e-16_ohm_m2": 17.5, "resistivity_times_mean_free_path_along_worst_axis_1e-16_ohm_m2": 22.4}, "structure": {"cell": {"a": 3.981, "b": 12.5, "c": 7.21}, "sites": [["Y", "2a", 0, 0, 0], ["Y", "4d", 0, 0.2008, 0.3645], ["Mg", "4e", 0.5, 0.1198, 0.6953], ["Rh", "2a", 0, 0, 0.561], ["Rh", "4e", 0.5, 0.1666, 0.0735], ["Zn", "2b", 0.5, 0, 0.329]], "relaxed_in": "r²SCAN", "starting_structure": "a calculated one from the Open Quantum Materials Database"}, "ground_state": {"method": "r²SCAN", "program": "dft", "energy_above_hull_meV_per_atom": 8, "magnetic_order": "none"}, "notes_on_the_results": {"notes": ["The plasma frequency is 3.58 eV along b, 3.52 along a and 3.28 along c, with a root mean square of 3.46. On their own k-mesh, these sums have 0.48 states per eV and atom at the Fermi level.", "The resistivity times λ is 17.5 × 10⁻¹⁶ Ω m² along a, 19.6 along b and 22.4 along c, with a harmonic mean of 19.6."]}, "run_times": {"this_property": ["r²SCAN single point with band energies (9 atoms, 240 k-points, bands at 80 k-points): 35 s on 4 vCPUs (AMD EPYC).", "r²SCAN single point with band energies, 2 runs (9 atoms, 240 k-points): 12 s (bands at 198 k-points) and 25 s (bands at 320 k-points) on 16 vCPUs (AMD EPYC).", "BoltzTraP2, band interpolation and Boltzmann transport, 2 runs (9 atoms, 7 bands): 5 s (80 irreducible k-points) and 5 s (198 irreducible k-points) on 4 vCPUs (AMD EPYC).", "Together these used 13 vCPU-minutes."]}}